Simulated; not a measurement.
{"formula": "La3LuSe6", "space_group": "Pnnm", "property": "relaxed structure and ground state", "method": {"name": "optB88-vdW", "program": "VASP 6.6.1", "in_general": "The crystal is relaxed with density functional theory in VASP, a plane-wave PAW code, using optB88-vdW, a nonlocal van der Waals functional, with spin. DFT starts from a learned potential's guess (PET-MAD or PET-OMat) where that lies near the starting structure, and from the starting structure too where the guess goes far. A few collinear magnetic orders are tried wherever a moment survives, and the relaxation keeps the starting symmetry unless such an order lowers it. All this is at 0 K, for perfectly ordered crystals, without zero-point energy, spin–orbit coupling or a Hubbard U. VASP gives the energies, forces and stresses, and our own optimiser moves the atoms and the cell, with the stress corrected for the finite cutoff."}, "structure": {"cell": {"a": 14.744, "b": 17.756, "c": 4.182}, "sites": [["La", "4g", 0.2485, 0.1005, 0], ["La", "4g", 0.3193, 0.8493, 0], ["La", "4g", 0.4513, 0.2815, 0], ["Lu", "2a", 0, 0, 0], ["Lu", "2c", 0, 0.5, 0], ["Se", "4g", 0.1042, 0.2457, 0], ["Se", "4g", 0.1249, 0.8897, 0], ["Se", "4g", 0.1862, 0.7099, 0], ["Se", "4g", 0.1876, 0.4771, 0], ["Se", "4g", 0.4088, 0.5779, 0], ["Se", "4g", 0.4767, 0.1049, 0]], "relaxed_in": "optB88-vdW", "starting_structure": "a measured one from the Crystallography Open Database", "before_relaxation": {"space_group": "Pnnm", "cell": {"a": 14.62, "b": 17.574, "c": 4.154}, "sites": [["La", "4g", 0.2483, 0.0998, 0], ["La", "4g", 0.3191, 0.8488, 0], ["La", "4g", 0.4509, 0.2814, 0], ["Lu", "2a", 0, 0, 0], ["Lu", "2c", 0, 0.5, 0], ["Se", "4g", 0.105, 0.2457, 0], ["Se", "4g", 0.1255, 0.8902, 0], ["Se", "4g", 0.1866, 0.7102, 0], ["Se", "4g", 0.1875, 0.4764, 0], ["Se", "4g", 0.4091, 0.5785, 0], ["Se", "4g", 0.4767, 0.1051, 0]]}}, "values": {"volume_Å3_per_atom": 27.37, "density_g_per_cm3": 6.46, "formation_energy_eV_per_atom": -2.082, "band_gap_eV": 0.49, "least_direct_gap_eV": 0.49, "magnetic_order": "none"}, "measured": ["Measured at 193 K: a = 14.620 Å, b = 17.574 Å and c = 4.154 Å (Jin et al., Inorganic Chemistry, 2007; COD 4338937). The relaxed volume is 2.6% larger. In the measured cell, the relaxed fractional coordinates put every atom within 0.02 Å of its measured place."], "notes_on_the_results": {"notes": ["Relaxed La₃LuSe₆: space group Pnnm, 40 atoms in the primitive cell, 27.37 Å³ per atom, 6.46 g/cm³", "Neighbours: La1 has 8 Se at 3.01 to 3.36 Å [1 more Se at 4.16 Å]. La2 has 7 Se at 2.95 to 3.16 Å. La3 has 8 Se at 3.05 to 3.24 Å. Lu1 and Lu2 have 6 Se at 2.69 to 2.85 Å [LuSe₆ octahedron, angles 84 to 96°]. Se1 and Se3 have 5 La at 3.01 to 3.34 Å. Se2 has 1 Lu at 2.69 Å and 3 La (1 at 2.95 and 2 at 3.05 Å). Se4 has 1 Lu at 2.80 Å and 4 La (2 at 3.09 and 2 at 3.17 Å). Se5 and Se6 have 2 Lu at 2.82 to 2.85 Å and 3 La at 3.12 to 3.36 Å.", "Formation energy: −2.082 eV per atom, from double hcp La (space group P6_3/mmc), hcp Lu (space group P6_3/mmc) and trigonal Se (space group P3_121).", "Magnetism: no moments survive from a start with parallel spins.", "Band gap (optB88-vdW): 0.49 eV, direct, at Γ."]}, "run_times": {"this_calculation": ["The learned potential PET-MAD, first guess at the structure, which DFT may not use (40 atoms): 10 s on 4 vCPUs (AMD EPYC).", "VASP, optB88-vdW single point, 3 runs (40 atoms): from 8.6 min (6 k-points, spin-polarised, light settings) to 20 min (32 k-points) on 32 vCPUs (AMD EPYC), summing to 45 min.", "The learned potential PET-OMat, finite-difference Hessian to precondition DFT's relaxation (40 atoms): 12 s on 4 vCPUs (AMD EPYC).", "VASP, optB88-vdW relaxation (40 atoms, 8 k-points, 4 steps): 35 min on 32 vCPUs (AMD EPYC).", "VASP, optB88-vdW single point with band energies (40 atoms, 24 k-points, bands at 73 k-points): 2.1 h on 32 vCPUs (Intel Xeon).", "Together these used 111 vCPU-hours."]}}